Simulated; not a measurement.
{"formula": "CuAl2Cr3Se8", "space_group": "R3m", "property": "refractive index and optical absorption", "method": {"name": "r²SCAN by independent particles, moved to HSE06's gap, without excitons, local fields, phonons or spin–orbit coupling", "program": "dft", "known_error": "We have no test on magnets, and in our tests on 54 other crystals with direct gaps over 1.2 eV, it missed the refractive index measured below the gap by 3% on average."}, "notes": ["In a magnet one shift for all transitions is crude, and those within an ion's own shell, which colour many such crystals, are missing.", "HSE06 can open a false gap in a magnetic chalcogenide, pnictide or intermetallic compound of V, Cr, Fe, Co or Ni that is really a metal, or make a real gap far too wide: in one of our tests three times the measured one.", "The onsets share the error of HSE06's gap. In our tests on 44 magnetic insulators of 3d metals, HSE06 missed the measured gap, mostly an edge of absorption, by 0.7 eV on average, and was usually too wide.", "The remaining notes are on the crystal's structure and ground state.", "r²SCAN can choose the wrong magnetic order, or give one to a crystal that really has none."], "caution": "The crystal's structure or ground state is in some doubt; see the notes after the results.", "values": {"refractive_index_at_long_wavelengths": 3.04, "electronic_permittivity": 9.23, "refractive_index_at_589_nm": 3.93, "refractive_index_at_589_nm_by_polarisation": {"across c": 3.66, "along c": 4.42}, "birefringence_at_long_wavelengths": 0.017, "birefringence_at_589_nm": 0.758, "abbe_number": null, "onset_of_direct_absorption_at_1_per_μm_eV": 1.81, "onset_above_band_gap_eV": 0.29, "onset_of_direct_absorption_at_10_per_μm_eV": 1.98, "direct_absorption_at_589_nm_per_μm": 13, "efficiency_of_an_ideal_solar_cell_0.5_μm_thick_by_direct_absorption_percent": 22.2}, "structure": {"cell": {"a": 7.423, "c": 18.18}, "sites": [["Cu", "3a", 0, 0, 0], ["Al", "3a", 0, 0, 0.2502], ["Al", "3a", 0, 0, 0.6331], ["Cr", "9b", 0.1715, 0.8285, 0.4578], ["Se", "3a", 0, 0, 0.383], ["Se", "3a", 0, 0, 0.8677], ["Se", "9b", 0.1576, 0.8424, 0.7124], ["Se", "9b", 0.178, 0.822, 0.2069]], "relaxed_in": "r²SCAN", "starting_structure": "a calculated one, made by putting other elements into a structure from the Materials Project or the Crystallography Open Database and relaxing it with the learned potential PET-OMat"}, "ground_state": {"method": "r²SCAN", "program": "dft", "energy_above_hull_meV_per_atom": 7, "magnetic_order": "antiferromagnetic"}, "notes_on_the_results": {"notes": ["Every transition is moved up by 0.50 eV, which makes the least direct gap 1.62 eV, as in HSE06. The band gap in HSE06 is 1.52 eV, and without phonons nothing is absorbed between the two.", "The transition across r²SCAN's least direct gap is weak: its Kane energy 2|p|²/m is 0.06 eV, as a mean over polarisations (0.09 across c and 0.00 along c). That is summed over the 2 transitions within about 0.03 eV of the lowest. The first transition at that point whose mean Kane energy is 1 eV or more lies 0.97 eV higher.", "The polarisations' onsets lie close together: their spread, from where one reaches 1 per μm to where all do, is 0.08 eV.", "Up to 9 eV, the mean ε₂, smoothed, has peaks of 8.0 at 2.6 eV, 8.6 at 4.2 eV and 8.7 at 5.4 eV.", "Light of 589 nm lies above the direct gap, so the index there is the real part of a complex one, which we haven't tested and which can change fast with the wavelength. The mean index doesn't rise from 656 nm to 486, where it is 3.82 and 3.46, so it has no Abbe number.", "Sunlight (AM1.5G) offers 28.3 mA/cm² above the band gap of 1.52 eV, of which a film 500 nm thick on a mirror, with no reflection at its front, absorbs 19.9 by direct transitions. With only the radiative loss of a perfect absorber with that gap, a film's efficiency would be 22.2%.", "The remaining notes are on the crystal's structure and ground state.", "Without a U, the gap in r²SCAN of a compound with moments on an open d shell can be several times too narrow."]}, "run_times": {"this_property": ["HSE06 single point with band energies (28 atoms, 16 k-points, bands at 3 k-points, spin-polarised): 2.0 min on 32 vCPUs (AMD EPYC).", "r²SCAN single point with independent-particle optics, 2 runs (28 atoms, 64 k-points, spin-polarised): 71 s (1 k-point for the optics, 70 empty bands) and 73 min (140 empty bands) on 16 vCPUs (AMD EPYC).", "Together these used 21 vCPU-hours."]}}